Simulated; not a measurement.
{"formula": "Y6HfS8", "space_group": "Fm-3m", "property": "Bader charges", "method": {"name": "r²SCAN, with Bader's analysis of the density", "program": "our DFT code", "known_error": "In our tests on over 100 crystals, our DFT code's and VASP's mean charges of an element differed by 0.01 e in the median, and by about 0.3 e at most, in perchlorates, where our DFT code's match a calculation with all the electrons."}, "notes": ["Sites are numbered by element in the order of the structure's list, and are given only where an element's atoms differ by 0.05 e or more.", "A Bader charge is not an oxidation state: in a salt it's usually smaller, and in an alloy it also counts how the atoms share the space.", "Our own script averages the atoms' charges, and gives any maximum of the density on a bond between two like atoms of a non-metal or metalloid to those atoms.", "Electrons between the atoms, as in an electride, count as an atom's unless the density has a maximum there.", "The values leave out spin–orbit coupling."], "structure": {"cell": {"a": 10.953}, "sites": [["Y", "24d", 0, 0.25, 0.25], ["Hf", "4a", 0, 0, 0], ["S", "8c", 0.25, 0.25, 0.25], ["S", "24e", 0.2416, 0, 0]], "relaxed_in": "r²SCAN", "starting_structure": "a calculated one from the Alexandria database"}, "values": {"mean_charges_e": {"Y": 1.8, "Hf": 1.9, "S": -1.58}, "charges_of_unlike_sites_e": {"S1": -1.7, "S2": -1.54}, "mean_basin_volumes_Å3": {"Y": 15.0, "Hf": 14.1, "S": 28.0}}, "ground_state": {"method": "r²SCAN", "program": "our DFT code", "energy_above_hull_meV_per_atom": 50, "magnetic_order": "none"}, "run_times": {"this_property": ["Our DFT code, r²SCAN single point with Bader charges (15 atoms, 8×8×8 k-mesh): 32 s on 4 vCPUs (AMD EPYC)."]}}